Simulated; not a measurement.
{"material": "P6₃/mmc Tm(0001) on P6₃/mmc Hf(0001)", "family": "joints between two conductors", "design": {"substrate": "Hf", "film": "Tm", "fit": 1}, "method": "One abrupt interface between two stoichiometric slabs in vacuum, at 0 K, with the film strained to the substrate. Each crystal was relaxed beforehand in r²SCAN+rVV10 in VASP. The learned potential PET-MAD ranked its faces and endings, and with D3 chose the arrangement, and but for a ferromagnet set the film's thinning and inner displacements and each slab's far face, which DFT holds as they are. r²SCAN+rVV10 in our DFT code (PAW, 480 eV, dipole correction) relaxed up to 6 Å on each side of the interface, and the same atoms of each slab alone, for up to three pairs of endings. The values are those of the pair with the highest work of separation less what its two cuts cost in the potential.", "check_against_measurements": {"summary": "The works were compared with published values for 30 pairs. The 6 pairs of solid elements, whose values rest on estimated surface energies, were 0.27 J/m² off (root mean square), but the 24 of a metal on a carbide, nitride or boride, mostly measured as liquid drops and then raised by 28% (the median by which the solid metals' calculated surface energies exceed their liquids' measured surface tensions), were 1.3 J/m² too high on average, and their differences hardly beat predicting none (1.15 against 1.26 J/m²). The work functions of 41 faces, nearly all of elements, were 0.31 eV off, and 0.11 eV too low on average. Works between other compounds, and the distance, are unchecked. About a fifth of the library was added after this comparison: most of its magnets, ordered alloys and semimetals, every crystal of over 24 atoms, and those with Pr, Nd or a noble gas.", "properties": {"work of separation": {"bar": "missed, with an error in a change of 1.18 J/m², against a bar of 0.45 and 1.44 for predicting no change", "least_change_taken_as_resolved": "1.45 J/m²"}, "contact potential": {"bar": "missed, with an error in a change of 0.41 eV, against a bar of 0.30 and 0.82 for predicting no change", "least_change_taken_as_resolved": "0.45 eV"}}}, "known_limit": "Where our DFT code holds a lanthanide's 4f shell in the core, it uses pslibrary's PAW files with an added f projector. That projector was set by agreement with VASP, so a repeat in VASP isn't wholly independent.", "warnings": ["The 4f electrons of Tm are held in the core, as for a trivalent atom.", "Nothing tests whether the two crystals would react, or whether this interface could be grown. Other faces, endings or oxygen contents can give very different values."], "substrate": {"formula": "Hf", "space_group": "P6_3/mmc", "lattice_lengths_A": [3.183, 3.183, 5.022], "face": "(0001)", "cells_in_the_ending": 1, "outer_planes_before_relaxing": "Hf, Hf at 2.5 Å", "bare_work_function_eV": 4.62}, "film": {"formula": "Tm", "space_group": "P6_3/mmc", "lattice_lengths_A": [3.548, 3.548, 5.491], "face": "(0001)", "cells_in_the_ending": 1, "outer_planes_before_relaxing": "Tm, Tm at 2.7 Å", "bare_work_function_eV": 3.35}, "fit": "7 cells of Tm(0001) on 9 of Hf(0001), with [41-50] along [11-20], in 79.0 Å² and 80 atoms; the film is strained by +1.7% and +1.7% in the plane and −1.3% along its normal", "values": {"work_of_separation_J_per_m2": 3.06, "shortest_distance_across_A": 3.02, "contact_potential_eV": -1.28}, "standard_errors": {}, "definitions": {"work_of_separation_J_per_m2": "The energy to part the interface into two relaxed slabs, with the film still strained.", "shortest_distance_across_A": "The shortest distance between an atom of the substrate and one of the film.", "contact_potential_eV": "The film's work function less the substrate's, on the bare faces that join."}, "search": ["the learned potential PET-MAD, with D3's dispersion, relaxed 32 placings, and has a work of separation of 2.96 J/m² for this one", "Hf ends, before relaxing and in one cell of its face, in Hf, Hf at 2.5 Å", "Tm ends, before relaxing and in one cell of its face, in Tm, Tm at 2.7 Å", "the potential has no spin, and was given Y in place of Tm"], "other_endings": [], "bonding": "shortest distance across 3.02 Å (Tm–Hf, the film's atom first); contacts within 1.17 times their covalent radii and 0.7 Å of both atoms' shortest: Tm–Hf 24.1 per nm² at 3.02–3.65 Å", "structure": {"cell_A": [[9.548, 0.0, 0.0], [-4.774, 8.269, 0.0], [0.0, 0.0, 38.4]], "symbols": "Hf Hf Hf Hf Hf Hf Hf Hf Hf Hf Hf Hf Hf Hf Hf Hf Hf Hf Hf Hf Hf Hf Hf Hf Hf Hf Hf Hf Hf Hf Hf Hf Hf Hf Hf Hf Hf Hf Hf Hf Hf Hf Hf Hf Hf Tm Tm Tm Tm Tm Tm Tm Tm Tm Tm Tm Tm Tm Tm Tm Tm Tm Tm Tm Tm Tm Tm Tm Tm Tm Tm Tm Tm Tm Tm Tm Tm Tm Tm Tm", "substrate_atoms": 45, "positions_from_the_learned_potential_A": [[1.59, 0.92, 7.09], [-0.0, 1.84, 9.51], [1.59, 0.92, 12.07], [-0.01, 1.83, 14.61], [1.51, 0.86, 17.1], [-0.0, 3.67, 7.09], [-1.59, 4.59, 9.51], [-0.0, 3.68, 12.07], [-1.59, 4.6, 14.61], [0.01, 3.67, 17.02], [-1.59, 6.43, 7.09], [-3.18, 7.35, 9.51], [-1.59, 6.43, 12.07], [-3.17, 7.33, 14.61], [-1.52, 6.44, 17.08], [4.77, 0.92, 7.09], [3.18, 1.84, 9.51], [4.77, 0.92, 12.07], [3.18, 1.81, 14.61], [4.77, 0.92, 17.23], [3.18, 3.67, 7.09], [1.59, 4.59, 9.51], [3.18, 3.68, 12.07], [1.6, 4.58, 14.61], [3.17, 3.61, 17.08], [1.59, 6.43, 7.09], [-0.0, 7.35, 9.51], [1.59, 6.43, 12.07], [0.03, 7.36, 14.61], [1.68, 6.39, 17.1], [7.95, 0.92, 7.09], [6.36, 1.84, 9.51], [7.96, 0.92, 12.07], [6.35, 1.85, 14.61], [7.91, 0.97, 17.08], [6.36, 3.67, 7.09], [4.77, 4.59, 9.51], [6.37, 3.68, 12.07], [4.76, 4.6, 14.61], [6.36, 3.78, 17.09], [4.77, 6.43, 7.09], [3.18, 7.35, 9.51], [4.77, 6.43, 12.07], [3.19, 7.35, 14.61], [4.77, 6.43, 17.18], [0.69, 7.25, 31.31], [2.72, 6.85, 28.56], [0.67, 7.25, 25.7], [2.71, 6.85, 22.83], [0.58, 7.23, 19.92], [-2.72, 6.06, 31.31], [-0.69, 5.67, 28.56], [-2.74, 6.07, 25.7], [-0.7, 5.67, 22.84], [-2.78, 6.06, 19.94], [0.0, 3.7, 31.31], [2.04, 3.31, 28.56], [-0.01, 3.71, 25.7], [2.04, 3.32, 22.84], [-0.01, 3.7, 20.05], [3.41, 4.88, 31.31], [5.45, 4.49, 28.56], [3.4, 4.89, 25.7], [5.45, 4.49, 22.83], [3.4, 4.93, 19.94], [6.14, 2.52, 31.31], [8.18, 2.13, 28.56], [6.13, 2.53, 25.7], [8.18, 2.12, 22.84], [6.18, 2.44, 19.91], [8.87, 0.16, 31.31], [-3.41, 8.04, 28.56], [8.86, 0.16, 25.7], [-3.41, 8.04, 22.83], [8.89, 0.11, 19.93], [2.73, 1.34, 31.31], [4.77, 0.95, 28.56], [2.72, 1.35, 25.7], [4.77, 0.95, 22.83], [2.77, 1.43, 19.92]], "relaxed_positions_A": [[1.59, 0.92, 7.09], [-0.0, 1.84, 9.51], [1.59, 0.92, 12.07], [-0.0, 1.83, 14.6], [1.5, 0.85, 17.03], [-0.0, 3.67, 7.09], [-1.59, 4.59, 9.51], [0.0, 3.68, 12.07], [-1.59, 4.6, 14.6], [-0.0, 3.67, 16.98], [-1.59, 6.43, 7.09], [-3.18, 7.35, 9.51], [-1.59, 6.43, 12.07], [-3.19, 7.33, 14.6], [-1.53, 6.44, 16.99], [4.77, 0.92, 7.09], [3.18, 1.84, 9.51], [4.77, 0.92, 12.07], [3.18, 1.79, 14.62], [4.77, 0.92, 17.17], [3.18, 3.67, 7.09], [1.59, 4.59, 9.51], [3.18, 3.68, 12.07], [1.59, 4.59, 14.6], [3.15, 3.62, 17.0], [1.59, 6.43, 7.09], [-0.0, 7.35, 9.51], [1.59, 6.43, 12.07], [0.04, 7.38, 14.61], [1.68, 6.4, 17.03], [7.95, 0.92, 7.09], [6.36, 1.84, 9.51], [7.96, 0.92, 12.07], [6.32, 1.86, 14.61], [7.9, 0.97, 16.99], [6.36, 3.67, 7.09], [4.77, 4.59, 9.51], [6.37, 3.68, 12.07], [4.75, 4.61, 14.6], [6.35, 3.78, 17.03], [4.77, 6.43, 7.09], [3.18, 7.35, 9.51], [4.77, 6.43, 12.07], [3.2, 7.35, 14.6], [4.77, 6.44, 17.1], [0.68, 7.24, 30.93], [2.72, 6.85, 28.18], [0.67, 7.24, 25.32], [2.69, 6.84, 22.6], [0.59, 7.23, 19.82], [-2.73, 6.06, 30.93], [-0.69, 5.67, 28.18], [-2.74, 6.06, 25.32], [-0.72, 5.68, 22.63], [-2.76, 6.1, 19.82], [0.0, 3.69, 30.93], [2.04, 3.3, 28.18], [-0.01, 3.7, 25.32], [2.05, 3.32, 22.63], [-0.01, 3.7, 20.0], [3.41, 4.87, 30.93], [5.45, 4.48, 28.18], [3.4, 4.88, 25.32], [5.46, 4.48, 22.59], [3.44, 4.89, 19.82], [6.14, 2.51, 30.93], [8.18, 2.12, 28.18], [6.13, 2.52, 25.32], [8.17, 2.1, 22.63], [6.17, 2.45, 19.83], [8.87, 0.15, 30.93], [-3.42, 8.03, 28.18], [8.85, 0.16, 25.32], [-3.44, 8.05, 22.6], [8.84, 0.12, 19.82], [2.73, 1.33, 30.93], [4.77, 0.94, 28.18], [2.72, 1.34, 25.32], [4.76, 0.94, 22.57], [2.76, 1.4, 19.83]], "largest_force_eV_per_A": 0.031}, "run_times": ["structure search with the learned potential PET-MAD and D3 (80 atoms): 102 s on 16 vCPUs (AMD EPYC).", "r²SCAN+rVV10 relaxation of a slab in our DFT code, 3 runs (35 to 80 atoms): 42 to 318 s each on 16 vCPUs (AMD EPYC, Intel Xeon).", "r²SCAN+rVV10 single point of a slab in our DFT code, 3 runs (35 to 80 atoms): 29 to 267 s each on 16 vCPUs (AMD EPYC)."]}